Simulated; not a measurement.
{"formula": "SrCa2Sn", "space_group": "Cmcm", "property": "Bader charges", "method": {"name": "r²SCAN, with Bader's analysis of the density", "program": "our DFT code", "known_error": "In our tests on over 100 crystals, our DFT code's and VASP's mean charges of an element differed by 0.01 e in the median, and by about 0.3 e at most, in perchlorates, where our DFT code's match a calculation with all the electrons."}, "notes": ["A Bader charge is not an oxidation state: in a salt it's usually smaller, and in an alloy it also counts how the atoms share the space.", "Our own script averages the atoms' charges, and gives any maximum of the density on a bond between two like atoms of a non-metal or metalloid to those atoms.", "Electrons between the atoms, as in an electride, count as an atom's unless the density has a maximum there.", "The values leave out spin–orbit coupling."], "caution": "Some of these results are doubtful; see the notes after them.", "structure": {"cell": {"a": 4.893, "b": 13.131, "c": 9.567}, "sites": [["Sr", "4c", 0, 0.0596, 0.25], ["Ca", "8f", 0, 0.3488, 0.0593], ["Sn", "4c", 0, 0.7617, 0.25]], "relaxed_in": "r²SCAN", "starting_structure": "a calculated one from the Alexandria database"}, "values": {"mean_charges_e": {"Sr": 1.18, "Ca": null, "Sn": -2.77}, "mean_basin_volumes_Å3": {"Sr": 28.3, "Ca": 23.1, "Sn": 66.8}, "electrons_outside_the_atoms_per_formula_unit": null}, "ground_state": {"method": "r²SCAN", "program": "our DFT code", "energy_above_hull_meV_per_atom": 88, "magnetic_order": "none", "kind_of_order_is_decided_in_this_method": false}, "notes_on_the_results": {"notes": ["The density has maxima away from the nuclei, whose 0.56 electrons per formula unit belong to no atom.", "Some are so faint that a small change of the density could remove them. Ca has +1.07 e with them and about +0.79 without, so its charge is not settled.", "The basins leave out 8% of the cell, where the density is under 0.001 electrons per bohr³ or belongs to no atom.", "The remaining notes are on the crystal's structure and ground state.", "A rougher run with a net moment of 1 μB held in the primitive cell lay 8.3 meV per atom lower, so a state with moments probably lies lower."]}, "run_times": {"this_property": ["Our DFT code, r²SCAN single point with Bader charges (8 atoms, 288 k-points): 34 s on 4 vCPUs (Intel Xeon)."]}}